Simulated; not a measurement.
{"what": "Modifying a surface, as before an etch: O replaced by 2 F, on a rearranged form of fluorinated rutile TiO₂(110), with terminal F and bridging F", "coverage": "2 exchanges in the cell, which is 1.7 per nm², or 1/3 for each (1×1) cell of the unreconstructed face", "series": "The coverage changes, through 1, 2, 3, 4 and 6 in the cell.", "method": "Plane-wave PAW DFT in our DFT code, with a smooth cutoff centred on 570 eV, a Γ-centred 2×2 mesh, a dipole correction, and Gaussian smearing of 0.02 eV, extrapolated to zero. Slabs and gases were relaxed in r²SCAN+rVV10. RPBE, rev-vdW-DF2 and HSE06 are single points on the r²SCAN+rVV10 structures and lattice, and of those only rev-vdW-DF2 has dispersion. The cell keeps the untreated lattice, so a modified layer can be strained. Energies have no zero-point, thermal or spin–orbit terms, and none is a barrier. Each slab's energy had a search for lower electronic states, spin-polarised ones included (a lighter one in HSE06). Each gas is the lowest of a few shapes, in each functional's own lowest spin, which needn't be the measured ground state.", "starting_surface": "Ti₃₆F₁₂H₁₂O₇₂, over 114.8 Å². The slab was cut from the bulk crystal, with 3 trilayers, of which the lowest is held. Some of the top layer's O were each exchanged for two F, at places that were sought with the learned potential PET-MAD and ranked in r²SCAN+rVV10. Its back has split water, which stands in for the crystal below. Binding on this face swings with the number of layers. On the bare slab, split water is bound about 0.1 eV (8%) more strongly than the mean for six and seven layers, and NH₃ within 2% of it. The slab's highest filled level lies in its lower half, about 0.3 eV inside the upper half's gap. The slab's lowest empty level lies in its lower half, about 0.2 eV inside the upper half's gap. This is the ordered form. One in which a few F have changed places with in-plane O is lower by about 0.01 eV for each F. All that, and any count in its name, describes the surface as it was first made. A further search with nothing added, on learned potentials and then in DFT, found a rearranged form, which is the start here. Its energy against the first, in eV a cell, is -0.50 in r²SCAN+rVV10, -1.44 in RPBE and -0.67 in rev-vdW-DF2. Back bonds broken: 5 Ti–O and 2 Ti–F. New ones: 1 Ti–F and 2 Ti–O. Some F has gone into the slab, down to 1.4 Å under the first form's top cation. Atoms other than H, N, O, S and halogens that lie over 1.2 Å from the first places that they best match: 1 Ti (up to 2.4 Å; 1 lifted, by up to 2.0). Its top, from which heights count, lies 1.7 Å above the first form's. A real surface needn't have this form.", "search": "Basin hopping with short anneals, on the learned potentials PET-MAD-XS and PET-MAD-S (1.6), which have no spin, tried 4,839 structures, with the added atoms on the surface, in its bonds and beneath it. From the lowest, 200 more were tried on another learned potential. The lowest from a search that began on the surface as it was first made was a start and a candidate too. The lowest structures at a neighbouring coverage (after a further search) were also tried here, first on a learned potential. The surface's own atoms could move, but none was added or lost beyond the exchange, which fixes only the net composition. A structure didn't count if a molecule had come off, if two like added atoms had bonded, if one lay among the held atoms, or if it stood over 6 Å above the starting top. DFT calculated 21 of them and relaxed 18, with PET-MAD-S choosing the optimiser's steps. The lowest in this cell needn't be the real surface's form, nor one that it can reach.", "known_errors": "This surface's values haven't been checked against measurements. On elemental metals, r²SCAN+rVV10 overbound 14 measured adatoms by a mean 12% of their bonds (0.41 eV), and RPBE erred by 5%. Against nine measured enthalpies of reactions among main-group gases, the bare electronic energies were off by a mean 2% (0.16 eV) in r²SCAN+rVV10, 8% in RPBE, 5% in rev-vdW-DF2 and 2% in HSE06. Against four of tungsten's fluorides, which also lack spin–orbit coupling, r²SCAN+rVV10 overbound by a mean 7% (0.9 eV). Removal energies haven't been checked against measurements, and aren't etch rates. They can jump by several eV between coverages, with how well the hole heals. Of about 1,600 whose remaining atoms another calculation also reached, a fifth were over 10% lower with the rest in its lowest known form. RPBE's removal energies can be far below the others'. In one test each on Si, TiN and HfO₂, relaxing the slabs in RPBE at its own volume raised them by 1, 5 and 19% (up to 0.65 eV), which closed under a fifth of that difference. A second search, twice as hard and from another seed, ended over 0.05 eV a cell above or below the first in 3 of 78 plain overlayers, and in 33 of 76 rebuilt layers. Those 33 differed by a median 3% of the mean reaction energy (0.04 eV), and four by over 10%. On the same structures and one k-point, VASP differed from our DFT code by a mean 0.7% in both 173 reaction energies (0.01 eV) and 100 removal energies (0.03 eV). Lower structures can still have been missed. A rebuilt layer's shift of levels depends on the structure that its search ended in, which all the methods share. In 76 such layers a second search moved it by a mean 22% (0.24 eV) in r²SCAN+rVV10, and by up to 2 eV, with a change of sign. It moved 78 plain overlayers' shifts by a mean 4%, and seven of those by 0.05 to 0.5 eV.", "lowest_structure_in_r²SCAN+rVV10": "Back bonds broken in the cell, besides those of the atoms that were exchanged: 1. Added atoms that lie beneath a neighbour: 1. Atoms other than H, N, O, S and halogens that lie over 1.2 Å from the starting places that they best match: 1 Ti (up to 2.3 Å; 1 lifted by over 1.5 Å, and at most 1.9).", "reaction_energies_eV (negative is downhill)": [{"reaction": "O(surface) + 2 HF(g) → 2 F(surface) + H₂O(g)", "mean_from_the_starting_surface": {"r²SCAN+rVV10": -1.12, "RPBE": -0.88, "rev-vdW-DF2": -0.96, "HSE06": -0.93}, "methods_on_its_sign": "they agree", "mean_from_1_to_2_in_the_cell": {"r²SCAN+rVV10": -1.03, "RPBE": -1.05, "rev-vdW-DF2": -0.92, "HSE06": -0.97}}, {"reaction": "O(surface) + F₂(g) → 2 F(surface) + 1/2 O₂(g)", "mean_from_the_starting_surface": {"r²SCAN+rVV10": -4.26, "RPBE": -3.92, "rev-vdW-DF2": -3.95, "HSE06": -4.13}, "methods_on_its_sign": "they agree"}], "taking_off_an_atom": {"about": "The energy to take one atom of the surface into the gas, alone or with ligands from within 5 Å. PET-MAD-S ranked up to 12 unlike atoms that have enough within that reach, mostly with only their own and the nearest others, and DFT relaxed what the easiest of those left behind. That had no further search, so each value is an upper bound on its reaction's energy in this cell. A lone atom was taken from a modified site. Bonds and moves are net changes, since a like atom can drop into the hole. Only these products were tried.", "from_this_surface": [{"leaves_as": "TiF₄(g)", "its_unpaired_electrons_in_r²SCAN+rVV10": 0, "energy_eV": {"r²SCAN+rVV10": 2.72, "RPBE": 0.34, "rev-vdW-DF2": 2.01, "HSE06": 1.66}, "methods_on_the_sign": "they agree", "bonds_cut": {"Ti–F": 4, "Ti–O": 1}, "its_ligands": "It had 4 of its 4 ligands already.", "atoms_tried": 5, "largest_move_of_the_rest_Å": 0.44}]}, "the_modified_layer": {"about": "All in r²SCAN+rVV10, as means over each group. For the surface's own atoms, two numbers are the values before and after the modification. Bonds are judged by distance. A back bond joins two of the starting surface's atoms, other than H and terminal groups, and counts as broken once it's 25% longer or another atom has gone into it. ICOHP (more negative for a stronger covalent bond, and not a bond energy) and the bond order ICOBI come from our DFT code's own, still provisional projection, and compare only between bonds of the same elements. Bader's charges are left out where their basins are in doubt. Löwdin's depend on the projection, and show only trends. The starting surface already has atoms like the added ones, so which count as added, here and in the structure, goes only by matching their places, and differs from the net change. That also counts any contact that has only slipped across our limit for a bond, with hardly a move.", "added_atoms": [{"atoms": "2 F, bonded to 2 Ti", "height_over_those_Å": 0.63, "Bader_charge_e": -0.7, "Löwdin_charge_e": -0.47, "F–Ti": {"length_Å": 2.005, "range_Å": [1.91, 2.1], "ICOHP_eV": -3.15, "ICOBI": 0.39}}, {"atoms": "1 F, bonded to 2 Ti, with at least one of those over 0.6 Å above it", "height_over_those_Å": 0.26, "Bader_charge_e": -0.73, "Löwdin_charge_e": -0.49, "F–Ti": {"length_Å": 2.0, "range_Å": [1.95, 2.05], "ICOHP_eV": -3.18, "ICOBI": 0.37}}, {"atoms": "1 F, bonded to 1 Ti", "height_over_those_Å": 1.71, "Bader_charge_e": -0.56, "Löwdin_charge_e": -0.34, "F–Ti": {"length_Å": 1.741, "ICOHP_eV": -6.53, "ICOBI": 1.01}}], "net_change_in_the_count_of_F_atoms, by_their_bonds_to_atoms_other_than_H": {"F with 2": 4}, "lowest_and_highest_added_atom_over_the_starting_top_Å": [-4.94, -0.05], "mean_distance_to_the_nearest_like_added_atom_Å": {"F": 2.84}, "the_surface's_atoms": [{"atoms": "5 Ti, bonded to 1 F of the added atoms", "rise_Å": 0.01, "Bader_charge_e": [2.36, 2.39], "change_of_Löwdin_charge_e": 0.02, "back_bonds_an_atom": {"before": 5.8, "kept": 5.0, "lost_in_the_exchange": 0.8}, "kept_back_bonds": {"to": "F, O", "length_Å": [1.934, 1.93], "ICOHP_eV": [-4.4, -4.43], "ICOBI": [0.647, 0.657]}}, {"atoms": "1 lifted Ti, bonded to 2 F of the added atoms", "rise_Å": 1.94, "Bader_charge_e": [2.41, 2.51], "change_of_Löwdin_charge_e": 0.15, "back_bonds_an_atom": {"before": 6.0, "kept": 3.0, "broken": 1.0, "lost_in_the_exchange": 2.0}, "kept_back_bonds": {"to": "F, O", "length_Å": [1.983, 1.952], "ICOHP_eV": [-3.51, -3.65], "ICOBI": [0.453, 0.497]}}], "broken_back_bonds_in_the_cell": 1}, "levels_eV": {"about": "The edges are the highest filled and lowest empty levels on the mesh, from the vacuum over the top face. The whole slab's are often states of its untreated back, so the upper half's take only levels with a third or more of their weight above about the starting slab's middle, and can jump by 1 eV or more as a level crosses that share. They are a thin slab's, which may be surface states, and aren't the bulk's ionisation energy or electron affinity.", "edges": {"r²SCAN+rVV10": {"before": {"whole_slab": [-8.79, -6.57], "upper_half": [-9.17, -6.19]}, "after": {"whole_slab": [-8.78, -6.55], "upper_half": [-9.2, -6.22]}}, "HSE06": {"before": {"whole_slab": [-9.61, -6.24], "upper_half": [-10.01, -5.81]}, "after": {"whole_slab": [-9.59, -6.2], "upper_half": [-10.02, -5.84]}}}, "rise_of_the_vacuum_level_over_the_held_atoms'_potential": {"r²SCAN+rVV10": -0.02, "RPBE": 0.0, "rev-vdW-DF2": -0.01, "HSE06": -0.03}}, "other_structures": {"others_that_r²SCAN+rVV10_relaxed_to_within_0.01_to_0.2_eV_a_cell": 4, "some_with_other_sites_or_bonds (which needn't be the next lowest)": [{"r²SCAN+rVV10_energy_above_this_one_eV_a_cell": 0.05, "added_atoms": "1 F bonded to 1 Ti; 1 F bonded to 2 Ti; 1 F bonded to 2 Ti, with at least one of those over 0.6 Å above it; 1 F bonded to 3 Ti, with at least one of those over 0.6 Å above it. Broken bonds of the surface's own: 2."}]}, "structure": {"about": "Relaxed in r²SCAN+rVV10, in Cartesian Å, and without its 60 deepest atoms.", "cell": [[10.972, 0.0, 0.0], [3.312, 10.46, 0.0], [0.0, 0.0, 30.0]], "added": ["F 12.08 5.95 14.34", "F 12.10 8.13 12.70", "F 2.89 3.55 10.91", "F 11.39 4.18 9.45"], "others": ["F 4.85 0.76 14.37", "F 7.30 5.03 12.78", "F 3.40 10.33 12.78", "F 10.01 6.60 12.70", "F 4.93 2.96 12.68", "Ti 4.87 1.03 12.65", "Ti 11.88 6.24 12.64", "F 2.85 1.43 12.64", "O 6.61 0.94 12.19", "F 2.77 6.16 12.16", "F 7.56 9.68 12.15", "F 11.42 4.45 12.12", "O 9.07 2.56 12.03", "F 5.25 7.82 12.01", "Ti 7.86 1.61 11.05", "Ti 7.16 5.17 11.05", "Ti 3.35 10.40 11.04", "O 7.67 7.08 10.98", "O 5.23 5.31 10.98", "O 9.03 0.04 10.95", "O 11.50 1.86 10.94", "F 10.05 8.75 10.94", "Ti 10.19 3.32 10.87", "O 2.93 8.51 10.77", "O 5.27 10.23 10.77", "O 9.13 5.01 10.75", "O 6.75 3.28 10.74", "Ti 6.56 8.68 10.74", "Ti 2.44 1.60 10.73", "O 11.50 6.75 10.73", "Ti 4.07 6.85 10.71", "O 4.37 1.55 10.71", "Ti 4.87 3.37 10.67", "Ti 9.58 6.82 10.66", "Ti 12.03 8.62 10.66", "O 9.15 2.52 9.54", "O 5.32 7.74 9.54", "F 6.88 0.87 9.46", "O 7.54 9.38 9.45", "O 3.07 6.12 9.45", "O 2.40 1.74 8.84", "O 9.52 6.99 8.84", "O 10.97 0.01 8.84", "O 11.91 8.70 8.84", "O 7.14 5.25 8.83", "O 4.75 3.51 8.83", "Ti 9.09 2.57 7.63", "Ti 7.65 9.57 7.62", "Ti 2.86 6.07 7.62", "Ti 1.20 0.82 7.61", "O 4.78 1.01 7.59", "O 11.89 6.22 7.59", "Ti 8.30 6.05 7.57", "O 7.14 2.74 7.57", "Ti 5.99 4.38 7.57", "O 9.52 4.49 7.56", "Ti 13.18 9.59 7.55", "O 5.68 9.71 7.54", "O 3.32 7.99 7.54", "O 9.58 9.43 7.53", "Ti 5.26 7.82 7.53", "O 2.41 4.18 7.53", "Ti 11.45 4.33 7.50", "Ti 6.71 0.87 7.50", "O 8.63 0.70 7.49", "O 11.02 2.45 7.49", "O 7.18 7.66 7.46", "O 4.82 5.93 7.46", "Ti 3.59 2.59 7.45", "Ti 10.73 7.83 7.43"]}, "run_times": ["r²SCAN+rVV10 relaxation of the starting surface in our DFT code, with other functionals' single points, 2 runs (132 atoms): 666 to 980 s each on 16 vCPUs (AMD EPYC, Intel Xeon).", "r²SCAN+rVV10 relaxations of a gas in our DFT code, with other functionals' single points, 5 runs (2 to 5 atoms): 143 to 1,851 s each on 8 vCPUs (AMD EPYC).", "relaxations with the treatment undone, on the learned potential PET-MAD-S (1.6): 102 s on 16 vCPUs (Intel Xeon 6975P-C).", "HSE06 single points in our DFT code, from r²SCAN+rVV10's states, 2 runs (129 to 132 atoms): 2,094 to 2,910 s each on 32 vCPUs (AMD EPYC 9755, Intel Xeon).", "basin hopping on the learned potentials PET-MAD-XS and PET-MAD-S (1.6), 4 runs (134 atoms): 1,179 to 2,028 s each on 16 vCPUs (AMD EPYC, Intel Xeon).", "random changes to structures, with no calculation: 9 s on 4 vCPUs (Intel Xeon).", "relaxations with a learned potential, and not DFT, 2 runs (134 atoms): 5 to 34 s each on one shared H100.", "r²SCAN+rVV10 relaxations of a coverage's candidates in our DFT code, with other functionals' single points (134 atoms): 5,949 s on 16 vCPUs (Intel Xeon 6975P-C).", "r²SCAN+rVV10 relaxations of the surfaces that products leave behind, in our DFT code, with other functionals' single points (129 atoms): 957 s on 16 vCPUs (Intel Xeon)."]}